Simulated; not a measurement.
{"formula": "HgSb4S8", "space_group": "C2/c", "property": "a calculation that gave no result", "of": "the electronic and static permittivities, Born charges and optical vibrations at Γ", "method": {"name": "the dielectric response, starting from the crystal as relaxed in HSE06+D3", "program": "Our DFT code and perhaps 0.2.0", "in_general": "Perturbation theory gives the electronic permittivity and, except in most magnets, the Born charges. Where it can't take the ground state's functional, another stands in. Harmonic vibrations give the ions' part. Against measurements, r²SCAN's electronic permittivity was typically 5% off (HSE06's 2%), at worst 31% high or 66% low, and the top frequency 3%. Across 120 crystals, r²SCAN's static permittivity was typically 4% off below 20, and 21% above. Our DFT code gives the electrons' response and force constants. A repeat uses VASP. Our own scripts take slopes where runs give only forces or Berry phases, impose symmetry and sum rules, find the modes, and apply Gonze and Lee's formulas."}, "notes": ["Its times may leave out other runs that it had begun."], "structure": {"cell": {"a": 20.939, "b": 3.889, "c": 29.9, "beta": 104.28}, "sites": [["Hg", "4a", 0, 0, 0], ["Hg", "4e", 0, 0.5017, 0.25], ["Sb", "8f", 0.0776, 0.0371, 0.8712], ["Sb", "8f", 0.0777, 0.4667, 0.1211], ["Sb", "8f", 0.2114, 0.4574, 0.0419], ["Sb", "8f", 0.2117, 0.0629, 0.7916], ["S", "8f", 0.0391, 0.0061, 0.6723], ["S", "8f", 0.0389, 0.4942, 0.4224], ["S", "8f", 0.0949, -0.0016, 0.5605], ["S", "8f", 0.0947, 0.4969, 0.3106], ["S", "8f", 0.1804, 0.4793, 0.2279], ["S", "8f", 0.1807, 0.0073, 0.9779], ["S", "8f", 0.2223, 0.0134, 0.649], ["S", "8f", 0.2222, 0.491, 0.899]], "relaxed_in": "HSE06+D3", "starting_structure": "a measured one from the Crystallography Open Database"}, "notes_on_the_results": {"notes": ["It was stopped before it finished."]}, "run_times": {"this_calculation": ["Our DFT code, r²SCAN DFPT Γ-point phonons with their ground state, 2 runs (52 atoms): 4.5 min (12 k-points) and 41 min (27 k-points) on 16 vCPUs.", "Our DFT code, HSE06 single point (52 atoms, 12 k-points): 2.0 min on 16 vCPUs (AMD EPYC).", "Our DFT code, HSE06 DFPT permittivity and Born charges with their ground state, unfinished (52 atoms, 12 k-points): 10 h on 32 vCPUs (Intel Xeon).", "Together these used 333 vCPU-hours."]}}